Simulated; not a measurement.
{"formula": "LiAuThTe3", "space_group": "Cmcm", "property": "relaxed structure and formation energy", "method": {"name": "r²SCAN+rVV10", "program": "our DFT code", "known_error": "On layered crystals in our tests, it missed measured formation enthalpies by 0.08 eV per atom and volumes by 1.9% on average. Its competing phases and elements may have used any of our builds. Put on one zero, their energies agreed within 0.13 meV per atom in nine of ten, but about one magnetic run in fifty ended in another state."}, "notes": ["A learned potential took the relaxation's first steps, and DFT finished it. No distortion of lower symmetry was looked for, except any that an order of spins or orbitals brings, so the crystal may be unstable against one.", "The values with spin–orbit coupling rest on a further run, with no atom moved. All the others leave it out. In our tests on ThN and ThTe, the coupling raised the formation energy by 0.01 eV per atom in our DFT code, but by 0.06 and 0.03 in VASP.", "The hull is built from a list of measured and predicted phases of these elements, in the same method. Most of those were relaxed by a learned potential and then loosely by DFT, which in a few left the potential's cell as it was.", "In our tests the cohesive energies of 22 transition metals missed by 0.4 eV per atom on average, and a compound carries its elements' errors in proportion.", "In our tests the cohesive energies of Th to Cm missed by up to 1 eV per atom.", "A label such as Te1 counts that element's sites, in the structure's order.", "The formation energy is relative to bcc Li, fcc Au, fcc Th and trigonal Te.", "Our list of phases has no other structure of this formula, so none was compared.", "Thorium has no stable isotope, so this crystal is radioactive.", "Without spin–orbit coupling, a narrow gap in r²SCAN+rVV10 of a compound of Sb, Te, Hg or Tl can be too wide as well as too narrow."], "structure": {"cell": {"a": 4.275, "b": 14.851, "c": 11.358}, "sites": [["Li", "4c", 0, 0.1697, 0.25], ["Au", "4c", 0, 0.5259, 0.25], ["Th", "4a", 0, 0, 0], ["Te", "4c", 0, 0.9058, 0.25], ["Te", "8f", 0, 0.3526, 0.565]], "relaxed_in": "r²SCAN+rVV10", "before_relaxation": {"source": "a calculated one from the Open Quantum Materials Database", "space_group": "Cmcm", "cell": {"a": 4.298, "b": 15.117, "c": 11.4}, "sites": [["Li", "4c", 0, 0.1621, 0.25], ["Au", "4c", 0, 0.5261, 0.25], ["Th", "4a", 0, 0, 0], ["Te", "4c", 0, 0.907, 0.25], ["Te", "8f", 0, 0.3539, 0.5631]]}}, "values": {"formation_energy_eV_per_atom": -0.997, "energy_above_hull_meV_per_atom": 39, "cohesive_energy_eV_per_atom": 4.21, "band_gap_eV": 0.8, "gap_is_direct": true, "least_direct_gap_eV": 0.8, "density_g_per_cm3": 7.54, "volume_Å3_per_atom": 30.05, "magnetic_order": "none", "formation_energy_with_spin_orbit_eV_per_atom": -0.995, "band_gap_with_spin_orbit_eV": 0.71, "least_direct_gap_with_spin_orbit_eV": 0.71, "dimensions_of_bonding": 2, "is_polar": false, "nearest_neighbours_Å": {"Au–Te": 2.77, "Li–Te": 3.02, "Th–Te": 3.15}, "shortest_distances_of_other_pairs_Å": {"Li–Th": 3.8}, "lowest_mixture_of_other_formulas": [{"formula": "Th2Te5", "space_group": "C2/m", "share_of_atoms": 0.583, "formation_energy_eV_per_atom": -1.272, "structure_is_by_analogy": true}, {"formula": "Li2Te", "space_group": "Fm-3m", "share_of_atoms": 0.25, "formation_energy_eV_per_atom": -1.178, "structure_is_from": "the Materials Project"}, {"formula": "Au", "share_of_atoms": 0.167}], "energy_above_that_mixture_meV_per_atom": 39}, "notes_on_the_results": {"notes": ["Through its 4 Te, Li shares edges with 2 Li, 2 Au and 2 Th, and corners with 4 Th. Through its 4 Te, Au shares edges with 2 Li and 4 Th, and corners with 2 Au (Au–Te–Au 100°). Through its 6 Te, Th shares edges with 2 Li, 4 Au and 2 Th, and corners with 4 Li and 2 Th (Th–Te–Th 128°).", "The strongest bonds, judged by their lengths, form layers, and the shortest contact between those is Te–Te at 4.01 Å.", "No moments survive from a start with parallel spins.", "The band gap is direct, at Γ. The valence bands are as high at a point near k = (0, 0.53, 0), to within 0.01 eV. Here k is in the reciprocal axes of the conventional cell."]}, "run_times": {"relaxation_and_ground_state": ["The learned potential PET-MAD, first guess at the structure, which DFT may not use (12 atoms): 12 s on 4 vCPUs (AMD EPYC).", "Our DFT code, r²SCAN+rVV10 single point, 2 runs (12 atoms): 10 s (48 k-points) and 19 s (24 k-points, spin-polarised) on 4 vCPUs (Intel Xeon).", "Our DFT code, r²SCAN+rVV10 single point (12 atoms, 160 k-points): 12 s on 16 vCPUs (Intel Xeon).", "Our DFT code, r²SCAN+rVV10 relaxation, 2 runs (12 atoms): 7 s (120 k-points, 2 steps) and 19 s (81 k-points, 9 steps) on 16 vCPUs (AMD EPYC).", "Our DFT code, r²SCAN+rVV10 single point with band energies (12 atoms, 80 k-points, bands at 71 k-points): 13 s on 16 vCPUs (AMD EPYC).", "Our DFT code, r²SCAN+rVV10 single point with band energies, 2 runs (12 atoms, 80 k-points): 14 s (bands at 6 k-points) and 21 s (bands at 15 k-points) on 4 vCPUs.", "Our DFT code, r²SCAN+rVV10+SOC single point with band energies (12 atoms, 48 k-points, bands at 10 k-points): 14 s on 16 vCPUs (AMD EPYC).", "Together these used 22 vCPU-minutes."]}}